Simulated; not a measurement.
{"formula": "Ti4NbTe8", "space_group": "C2/m", "property": "plasma frequency and Fermi velocity", "method": {"name": "r²SCAN+rVV10", "program": "The DFT code and BoltzTraP2 26.3.1", "known_error": "In our tests on 28 metals, its plasma frequencies missed the measured ones by 13% in the median and were mostly too high, most of all in the magnets Fe and FeSn, at 1.7 and 2.6 times the measured."}, "notes": ["BoltzTraP2 interpolated the bands from 485 irreducible k-points. The sums over the Fermi surface are at 300 K, without spin–orbit coupling. The plasma frequency is Drude's, unscreened. All electrons are taken to have one mean free path λ, which isn't calculated. Correlations that make electrons heavier are left out.", "These are the figures of the magnetic order that is given, and can change much with that order.", "The remaining notes are on the crystal's structure and ground state.", "r²SCAN+rVV10 can give a metal moments that are too large, or that the real one lacks, and can choose the wrong order."], "caution": "The crystal's structure or ground state is in some doubt; see the notes after the results.", "structure": {"cell": {"a": 12.732, "b": 7.895, "c": 9.193, "beta": 132.77}, "sites": [["Ti", "4g", 0, 0.2864, 0], ["Ti", "4i", 0.2532, 0, 0.5184], ["Nb", "2c", 0, 0, 0.5], ["Te", "4i", 0.0334, 0, 0.8379], ["Te", "4i", 0.4495, 0, 0.1775], ["Te", "8j", 0.2081, 0.2564, 0.6731]], "relaxed_in": "r²SCAN+rVV10", "starting_structure": "a calculated one, made by putting other elements into a structure from the Materials Project or the Crystallography Open Database and relaxing it with the learned potential PET-OMat"}, "values": {"plasma_frequency_eV": 1.1, "rms_fermi_velocity_1e5_m_per_s": 1.88, "resistivity_times_mean_free_path_1e-16_ohm_m2": 84.0, "lowest_plasma_frequency_eV": 0.93, "highest_plasma_frequency_eV": 1.32, "resistivity_times_mean_free_path_along_best_axis_1e-16_ohm_m2": 63.0, "resistivity_times_mean_free_path_along_worst_axis_1e-16_ohm_m2": 107, "spin_polarisation_of_current_percent": 72}, "ground_state": {"method": "r²SCAN+rVV10", "program": "dft", "energy_above_hull_meV_per_atom": 28, "magnetic_order": "ferromagnetic", "kind_of_order_is_decided_in_this_method": false}, "notes_on_the_results": {"notes": ["The plasma frequency is 1.32 eV at 17° from the normal to the bc plane, 1.00 at 17° from c and 0.93 along b, with a root mean square of 1.10.", "The resistivity times λ is 63.0 × 10⁻¹⁶ Ω m² at 16° from the normal to the bc plane, 95.1 at 16° from c and 107 along b, with a harmonic mean of 84.0.", "The mean plasma frequency is 1.02 eV for the majority spin and 0.41 eV for the minority spin, which add in squares. In these sums the two spins have 0.27 and 0.07 states per eV and atom, with root-mean-square velocities of 1.96 and 1.54 × 10⁵ m/s. With one relaxation time, the current's spin polarisation is 72%, in favour of the majority spin.", "The remaining notes are on the crystal's structure and ground state.", "The magnetic order is undecided, since the lowest states are too close to rank with confidence."]}, "run_times": {"this_property": ["r²SCAN+rVV10 single point with band energies, 5 runs (13 atoms, 256 k-points, spin-polarised): from 39 s (bands at 72 k-points) to 81 s (bands at 485 k-points) on 16 vCPUs (AMD EPYC), summing to 5.2 min.", "BoltzTraP2, band interpolation and Boltzmann transport, 3 runs (13 atoms, 17 bands): from 4 s (72 irreducible k-points) to 5 s (185 irreducible k-points) on 4 vCPUs (Intel Xeon), summing to 13 s.", "Together these used 83 vCPU-minutes."]}}